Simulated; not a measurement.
{"formula": "InAlP2", "space_group": "I-42d", "property": "the band gap in LAK, TASK, mTASK or HLE17, semilocal stand-ins for a hybrid", "method": {"name": "a meta-GGA made for gaps, starting from the crystal as relaxed in r²SCAN", "program": "VASP 6.6.1", "settings": {"functional": "LAK"}, "run_in": "LAK", "in_general": "Each meta-GGA is self-consistent on the ground state's structure and magnetic order, without spin–orbit coupling. Against measured gaps, our mean signed errors for s–p semiconductors and for insulators over 4.5 eV were: TASK +0.1 and −0.5 eV, mTASK +0.4 and +0.5, LAK −0.2 and −2.4, HLE17 −0.3 and −1.7, and r²SCAN −0.6 and −2.5. All were low for oxides with empty d shells, and TASK averaged −0.7 in oxides and fluorides. VASP gives the levels, and our own scripts find the band edges. Any check in GPAW calls Libxc through a wrapper of our own for LAK and HLE17, and makes some of its PAW files afresh.", "caveats": ["The real crystal is zinc blende with In and Al at random. This is an ordered model of it, of the chalcopyrite type."]}, "structure": {"cell": {"a": 5.691, "c": 11.327}, "sites": [["In", "4a", 0, 0, 0], ["Al", "4b", 0, 0, 0.5], ["P", "8d", 0.2773, 0.25, 0.125]], "relaxed_in": "r²SCAN", "starting_structure": "a calculated one from the Alexandria database"}, "values": {"band_gap_in_LAK_in_eV": 2.41, "excess_of_the_least_direct_gap_over_the_band_gap_in_LAK_in_eV": 0}, "notes_on_the_results": {"notes": ["Band gap in LAK, by VASP, on the structure that r²SCAN gave: 2.41 eV, direct, at Γ.", "Band gap in r²SCAN itself, by our DFT code in the ground state: 2.00 eV, direct, at Γ."]}, "run_times": {"this_calculation": ["VASP, LAK ground state and band-edge search (8 atoms, 75 k-points): 2.2 min on 16 vCPUs (AMD EPYC)."]}}